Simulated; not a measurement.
{"formula": "NaLi2Cu2O4", "space_group": "C2/m", "property": "altermagnetism and spin splitting", "method": {"name": "r²SCAN", "program": "dft", "known_error": "Its classing of a given order agreed with a second analysis for all 137 antiferromagnets in our tests, so it is as sure as the calculated order and structure."}, "notes": ["The remaining notes are on the crystal's structure and ground state.", "r²SCAN can choose the wrong magnetic order, or give one to a crystal that really has none."], "caution": "The crystal's structure or ground state is in some doubt; see the notes after the results.", "structure": {"cell": {"a": 10.189, "b": 2.8, "c": 7.537, "beta": 118.93}, "sites": [["Na", "2a", 0, 0, 0], ["Li", "4i", 0.3601, 0, 0.617], ["Cu", "4i", 0.1602, 0, 0.7498], ["O", "4i", 0.2465, 0, 0.3202], ["O", "4i", 0.4344, 0, 0.1916]], "relaxed_in": "r²SCAN", "starting_structure": "a calculated one, made by putting other elements into a structure from the Materials Project or the Crystallography Open Database and relaxing it with the learned potential PET-OMat"}, "values": {"is_altermagnet": false, "largest_spin_moment_within_a_sphere_μB": 0.61}, "ground_state": {"method": "r²SCAN", "program": "dft", "energy_above_hull_meV_per_atom": 0, "magnetic_order": "antiferromagnetic"}, "notes_on_the_results": {"notes": ["In the calculated order, spins are opposed in all of the Cu–Cu pairs at 3.59 Å and in half at 4.56 Å. The real crystal's pattern can be another.", "It isn't an altermagnet, since a translation takes one spin's atoms to the other's, which makes the two spins' bands the same at every k-point. None of the orders that were searched is one.", "The remaining notes are on the crystal's structure and ground state.", "In its magnetic order, a distortion shifts atoms by up to 0.06 Å, which is averaged out in the structure that is given.", "Without a U, the gap in r²SCAN of a compound with moments on an open d shell can be several times too narrow."]}}